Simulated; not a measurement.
{"formula": "K2BaHg2Se4", "space_group": "C2/m", "property": "relaxed structure and formation energy", "method": {"name": "r²SCAN+rVV10", "program": "dft"}, "notes": ["A learned potential took the relaxation's first steps, and DFT finished it. No distortion of lower symmetry was looked for, except any that an order of spins or orbitals brings, so the crystal may be unstable against one.", "The values with spin–orbit coupling rest on a further run, with no atom moved. All the others leave it out.", "The hull is built from a list of measured and predicted phases of these elements, in the same method. Most of those were relaxed by a learned potential and then loosely by DFT, which in a few left the potential's cell as it was.", "A label such as Se1 counts that element's sites, in the structure's order.", "Our list of phases has no other structure of this formula, so none was compared.", "Without spin–orbit coupling, a narrow gap in r²SCAN+rVV10 of a compound of Sb, Te, Hg or Tl can be too wide as well as too narrow."], "structure": {"cell": {"a": 16.826, "b": 4.409, "c": 8.045, "beta": 110.06}, "sites": [["K", "4i", 0.1263, 0, 0.5554], ["Ba", "2a", 0, 0, 0], ["Hg", "4i", 0.3306, 0, 0.0055], ["Se", "4i", 0.2129, 0, 0.2061], ["Se", "4i", 0.4724, 0, 0.2673]], "relaxed_in": "r²SCAN+rVV10", "before_relaxation": {"source": "a calculated one from the Alexandria database", "space_group": "C2/m", "cell": {"a": 17.213, "b": 4.504, "c": 8.128, "beta": 108.75}, "sites": [["K", "4i", 0.1271, 0, 0.5596], ["Ba", "2a", 0, 0, 0], ["Hg", "4i", 0.3315, 0, 0.009], ["Se", "4i", 0.2099, 0, 0.1994], ["Se", "4i", 0.4709, 0, 0.2664]]}}, "values": {"formation_energy_eV_per_atom": -1.132, "energy_above_hull_meV_per_atom": 30, "cohesive_energy_eV_per_atom": 2.95, "band_gap_eV": 1.0, "gap_is_direct": false, "least_direct_gap_eV": 1.08, "density_g_per_cm3": 5.52, "volume_Å3_per_atom": 31.15, "magnetic_order": "none", "formation_energy_with_spin_orbit_eV_per_atom": -1.138, "band_gap_with_spin_orbit_eV": 0.98, "least_direct_gap_with_spin_orbit_eV": 1.01, "dimensions_of_bonding": 3, "is_polar": false, "nearest_neighbours_Å": {"Hg–Se": 2.59, "Ba–Se": 3.22, "K–Se": 3.36}, "neighbours": {"K": "7 Se (2 at 3.36, 2 at 3.51 and 3 at 3.58 Å)", "Ba": "6 Se (4 at 3.22 and 2 at 3.39 Å) [BaSe₆ octahedron, angles 86 to 94°]", "Hg": "4 Se (1 at 2.59, 2 at 2.73 and 1 at 2.95 Å) [HgSe₄ tetrahedron, uneven bonds, angles 99 to 119°]", "Se1": "3 Hg (2 at 2.73 and 1 at 2.95 Å), 1 Ba at 3.39 Å and 3 K (2 at 3.51 and 1 at 3.58 Å)", "Se2": "1 Hg at 2.59 Å, 2 Ba at 3.22 Å and 4 K (2 at 3.36 and 2 at 3.58 Å)"}, "shortest_distances_of_other_pairs_Å": {"Hg–Hg": 3.47, "Ba–Hg": 3.62}, "lowest_mixture_of_other_formulas": [{"formula": "K2HgSe2", "space_group": "Pbam", "share_of_atoms": 0.417, "formation_energy_eV_per_atom": -0.997, "structure_is_from": "our own calculations"}, {"formula": "Ba2HgSe3", "space_group": "Pnma", "share_of_atoms": 0.333, "formation_energy_eV_per_atom": -1.714, "structure_is_by_analogy": true}, {"formula": "K2Hg3Se4", "space_group": "Pbcn", "share_of_atoms": 0.25, "formation_energy_eV_per_atom": -0.702, "structure_is_from": "the Materials Project"}], "energy_above_that_mixture_meV_per_atom": 30}, "notes_on_the_results": {"notes": ["Through its 6 Se, Ba shares edges with 2 Ba and 4 Hg, and corners with 2 Hg. Through its 4 Se, Hg shares edges with 2 Ba and 2 Hg, and corners with 1 Ba and 2 Hg (Hg–Se–Hg 108°). That count leaves out K.", "The formation energy is relative to bcc K, bcc Ba, solid Hg and trigonal Se.", "No moments survive from a start with parallel spins.", "The band gap is indirect, from a point near k = (0.92, 0.11, 0) to Γ. The least direct gap lies at Γ. Here k is in the reciprocal axes of the conventional cell."], "on_the_method": {"known_error": "On compounds with a large volume per atom in our tests, it missed measured formation enthalpies by 0.06 eV per atom and volumes by 1.7% on average. Its competing phases and elements may have used any of our builds. Put on one zero, their energies agreed within 0.13 meV per atom in nine of ten, but about one magnetic run in fifty ended in another state."}}, "run_times": {"relaxation_and_ground_state": ["The learned potential PET-MAD, first guess at the structure, which DFT may not use (9 atoms): 20 s on 4 vCPUs (Intel Xeon).", "r²SCAN+rVV10 single point, 2 runs (9 atoms): 10 s (24 k-points) and 19 s (36 k-points, spin-polarised) on 4 vCPUs (Intel Xeon).", "r²SCAN+rVV10 single point (9 atoms, 160 k-points): 16 s on 16 vCPUs (Intel Xeon).", "r²SCAN+rVV10 relaxation (9 atoms, 36 k-points, 8 steps): 12 s on 16 vCPUs (Intel Xeon).", "r²SCAN+rVV10 single point with band energies (9 atoms, 36 k-points, bands at 85 k-points): 5 s on 16 vCPUs (AMD EPYC).", "r²SCAN+rVV10 single point with band energies, 2 runs (9 atoms, 36 k-points): 15 s (bands at 15 k-points) and 23 s (bands at 36 k-points) on 4 vCPUs (Intel Xeon).", "r²SCAN+rVV10+SOC single point with band energies (9 atoms, 24 k-points, bands at 12 k-points): 16 s on 16 vCPUs (Intel Xeon).", "Together these used 19 vCPU-minutes."]}}